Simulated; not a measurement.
{"series": "On fluorides and fluorinated surfaces, SiCl₄ hands one Cl to a metal atom that has 2 already, and leaves with one of the surface's halogen atoms", "what_changes": "the surface", "about": "These values are gathered from the members' own records, and the series may have further members that aren't given here. A pair of members is compared in the methods that have both. The methods disagree on it if two put it in opposite orders, each by more than any stated margin, and it's otherwise too close to tell if one is within that margin. Signs are counted likewise. A percentage is null where the mean size is within the margin. Agreement between methods doesn't show that they're right.", "quantities": [{"quantity": "the barrier from the lowest earlier minimum on the surface to the saddle, in eV", "methods_and_checks": ["A model of a step in thermal atomic layer etching. Materials and reagents are varied systematically, so this pair needn't be a known or workable etch. A star marks what is bound to the surface. Each gas is the one written molecule, though some would condense or form dimers, as those of Al and Ga do strongly. Plane-wave PAW DFT on slabs in the DFT code, with no zero-point terms. A learned potential proposed the structures, r²SCAN+rVV10 converged them, and any other method is a single point on those. This sort missed our check against the temperatures at which chlorosilanes begin to exchange Cl for F on fluoride powders, which tests only an order. Over 14 cases, the path's highest point over the free reagent in r²SCAN+rVV10 put 16 of 22 like pairs (73%) in the measured order, where the mark was 75% and chance gives 50%. No other reagent or sort of surface was tested. Si(CH₃)₄, which doesn't react, lay above SiCl₄ on 5 of the 5 fluorides that have both values, where the mark was 5 of 6. No single step's measured barrier was found. RPBE has no dispersion term, so can put a state that dispersion binds, as it does a large adsorbed molecule, far too high. The methods' agreement is therefore also counted without it. A search with twice the effort and another seed led DFT to a highest saddle or a product over 0.1 eV lower in 8 of 28 repeated cases (by up to 1.19 eV), and to another sort of outcome in 3. On bare oxides alone, it found a lower one in 4 of 7. "], "members": [{"member": "GaF₃(01-12) at its fivefold site", "note": "F* + SiCl₄ → Cl* + SiFCl₃. Si goes to a terminal F that isn't bonded to that Ga atom. The path starts after a move of one of the surface's F, whose barrier is unknown. Other bonds have also changed by the path's end. Another bond has changed by its saddle, so its barrier may be partly another reaction's. Once the gas had left, the ligand moved to another atom. The forms with several ligands are from one search alone. Its starting surface may be metastable. Other bonds changed too, so its value isn't this step's."}, {"member": "HfF₄(100)", "note": "No reliable value was found."}, {"member": "InF₃(01-12)", "note": "F* + SiCl₄ → Cl* + SiFCl₃. Si goes to a bridging F that isn't bonded to that In atom. The Si–F bond is already made at the path's start, so its saddle is only a later part's, and an earlier one may lie higher. Other bonds have also changed by the path's end. The forms with several ligands are from one search alone. Its starting surface may be metastable. Its own record lists a doubt.", "r²SCAN+rVV10": 1.35, "HSE06-D3(BJ)": 1.46, "rev-vdW-DF2": 1.31, "RPBE": 1.52, "ωB97M-V": 1.35}, {"member": "LaF₃(0001)", "note": "F* + SiCl₄ → Cl* + SiFCl₃. Si goes to a bridging F of the same La atom. The Si–F bond forms before the path's start. A rough scan in DFT found no higher saddle on the way into that adduct. No path was converged up to one of its minima, so a higher saddle may lie there. The forms with several ligands are from one search alone. Its own record lists a doubt.", "r²SCAN+rVV10": 0.63, "HSE06-D3(BJ)": 0.59, "rev-vdW-DF2": 0.7, "RPBE": 0.99, "ωB97M-V": 0.61}, {"member": "fluorinated monoclinic HfO₂(-111), with 18.3 F per nm²", "note": "F* + SiCl₄ → Cl* + SiFCl₃. Si goes to a bridging F of the same Hf atom. The Si–F bond forms before the path's start. A rough scan in DFT found no higher saddle on the way into that adduct. The path starts after a move of one of the surface's F, whose barrier is unknown. No path was converged up to one of its minima, so a higher saddle may lie there. The forms with several ligands are from one search alone. Before this step the metal atom has already moved 2.8 Å from its site. Its own record lists a doubt. It counts from the gas bound at another site.", "r²SCAN+rVV10": 1.08, "HSE06-D3(BJ)": 1.09, "rev-vdW-DF2": 1.0, "RPBE": 1.03, "ωB97M-V": 1.16}, {"member": "fluorinated monoclinic ZrO₂(-111), with 18.0 F per nm²", "note": "F* + SiCl₄ → Cl* + SiFCl₃. Si goes to a bridging F of the same Zr atom. The path's last stretch only trades one F for another, and may not be needed. No path was converged up to one of its minima, so a higher saddle may lie there. The forms with several ligands are from one search alone. Its starting surface may be metastable. Its path's highest saddle is another motion's."}, {"member": "fluorinated α-Al₂O₃(0001), with 15.3 F per nm²", "note": "F* + SiCl₄ → Cl* + SiFCl₃. Si goes to a bridging F that isn't bonded to that Al atom. The path also pulls the metal atom from its site. No path was converged up to one of its minima, so a higher saddle may lie there. The forms with several ligands are from one search alone. Its path ends far above the lowest product."}, {"member": "fluorinated β-Ga₂O₃(010), with 11.6 F per nm²", "note": "No reliable value was found."}, {"member": "α-AlF₃(01-12) at its fivefold site", "note": "F* + SiCl₄ → Cl* + SiFCl₃. Si goes to a terminal F that isn't bonded to that Al atom. The path starts after a move of one of the surface's F, whose barrier is unknown. In r²SCAN+rVV10 this path's own products lie 0.2 eV above the saddle. Other bonds have also changed by the path's end. Another bond has changed by its saddle, so its barrier may be partly another reaction's. The forms with several ligands are from one search alone. Its starting surface may be metastable. Other bonds changed too, so its value isn't this step's."}, {"member": "α-AlF₃(01-12) at its sixfold site", "note": "F* + SiCl₄ → Cl* + SiFCl₃. Si goes to a bridging F that isn't bonded to that Al atom. In r²SCAN+rVV10 this path's own products lie 0.5 eV above the saddle. Other bonds have also changed by the path's end. Once the gas had left, the ligand moved to another atom. The forms with several ligands are from one search alone. Its starting surface may be metastable. Only a part of the step has a saddle."}, {"member": "α-AlF₃(01-12) with one added AlF₃ unit", "note": "F* + SiCl₄ → Cl* + SiFCl₃. Si goes to a bridging F of the same Al atom. In r²SCAN+rVV10 this path's own products lie 0.5 eV above the saddle. No path was converged up to one of its minima, so a higher saddle may lie there. Other bonds have also changed by the path's end. The forms with several ligands are from one search alone. Its starting surface lies 0.1 eV above its lowest form. Its starting surface may be metastable. Its own record lists a doubt. It counts from the gas bound at another site.", "r²SCAN+rVV10": 0.77, "HSE06-D3(BJ)": 0.79, "rev-vdW-DF2": 0.74, "RPBE": 0.85, "ωB97M-V": 0.75}, {"member": "β-ZrF₄(100)", "note": "F* + SiCl₄ → Cl* + SiFCl₃. Si goes to a bridging F of the same Zr atom. The forms with several ligands are from one search alone. Its starting surface may be metastable. Its own record lists a doubt.", "r²SCAN+rVV10": 1.56, "HSE06-D3(BJ)": 1.68, "rev-vdW-DF2": 1.54, "RPBE": 1.95, "ωB97M-V": 1.6}, {"member": "β-ZrF₄(100) with one added ZrF₄ unit", "note": "F* + SiCl₄ → Cl* + SiFCl₃. Si goes to a terminal F that isn't bonded to that Zr atom. In r²SCAN+rVV10 this path's own products lie 0.2 eV above the saddle. The forms with several ligands are from one search alone. Its own record lists a doubt.", "r²SCAN+rVV10": 0.78, "HSE06-D3(BJ)": 0.79, "rev-vdW-DF2": 0.82, "RPBE": 1.15, "ωB97M-V": 0.79}], "agreement": {"margin": 0.03, "all methods but RPBE": {"on_each_member's_sign": {"agree": 6, "disagree": 0}, "on_each_pair's_order": {"agree": 14, "disagree": 0, "too_close_to_tell": 1}}, "all methods": {"on_each_member's_sign": {"agree": 6, "disagree": 0}, "on_each_pair's_order": {"agree": 12, "disagree": 2, "too_close_to_tell": 1}}, "HSE06-D3(BJ) against r²SCAN+rVV10": {"on_each_member's_sign": {"agree": 6, "disagree": 0}, "on_each_pair's_order": {"agree": 14, "disagree": 0, "too_close_to_tell": 1}, "mean_difference": 0.0383, "mean_absolute_difference_as_percent_of_the_mean_size": 5.0, "mean_absolute_difference_in_changes_between_members_as_percent_of_their_mean_size": 16.6}, "rev-vdW-DF2 against r²SCAN+rVV10": {"on_each_member's_sign": {"agree": 6, "disagree": 0}, "on_each_pair's_order": {"agree": 14, "disagree": 0, "too_close_to_tell": 1}, "mean_difference": -0.01, "mean_absolute_difference_as_percent_of_the_mean_size": 4.5, "mean_absolute_difference_in_changes_between_members_as_percent_of_their_mean_size": 14.9}, "ωB97M-V against r²SCAN+rVV10": {"on_each_member's_sign": {"agree": 6, "disagree": 0}, "on_each_pair's_order": {"agree": 14, "disagree": 0, "too_close_to_tell": 1}, "mean_difference": 0.015, "mean_absolute_difference_as_percent_of_the_mean_size": 2.8, "mean_absolute_difference_in_changes_between_members_as_percent_of_their_mean_size": 10.3}, "RPBE against r²SCAN+rVV10": {"on_each_member's_sign": {"agree": 6, "disagree": 0}, "on_each_pair's_order": {"agree": 12, "disagree": 2, "too_close_to_tell": 1}, "mean_difference": 0.22, "mean_absolute_difference_as_percent_of_the_mean_size": 23.0, "mean_absolute_difference_in_changes_between_members_as_percent_of_their_mean_size": 48.7}}}, {"quantity": "the largest rise on the whole way from the reactants to the products, any desorption included, in eV", "methods_and_checks": ["A model of a step in thermal atomic layer etching. Materials and reagents are varied systematically, so this pair needn't be a known or workable etch. A star marks what is bound to the surface. Each gas is the one written molecule, though some would condense or form dimers, as those of Al and Ga do strongly. Plane-wave PAW DFT on slabs in the DFT code, with no zero-point terms. A learned potential proposed the structures, r²SCAN+rVV10 converged them, and any other method is a single point on those. This sort missed our check against the temperatures at which chlorosilanes begin to exchange Cl for F on fluoride powders, which tests only an order. Over 14 cases, the path's highest point over the free reagent in r²SCAN+rVV10 put 16 of 22 like pairs (73%) in the measured order, where the mark was 75% and chance gives 50%. No other reagent or sort of surface was tested. Si(CH₃)₄, which doesn't react, lay above SiCl₄ on 5 of the 5 fluorides that have both values, where the mark was 5 of 6. No single step's measured barrier was found. RPBE has no dispersion term, so can put a state that dispersion binds, as it does a large adsorbed molecule, far too high. The methods' agreement is therefore also counted without it. A search with twice the effort and another seed led DFT to a highest saddle or a product over 0.1 eV lower in 8 of 28 repeated cases (by up to 1.19 eV), and to another sort of outcome in 3. On bare oxides alone, it found a lower one in 4 of 7. "], "members": [{"member": "GaF₃(01-12) at its fivefold site", "note": "F* + SiCl₄ → Cl* + SiFCl₃. Si goes to a terminal F that isn't bonded to that Ga atom. The path starts after a move of one of the surface's F, whose barrier is unknown. Other bonds have also changed by the path's end. Another bond has changed by its saddle, so its barrier may be partly another reaction's. Once the gas had left, the ligand moved to another atom. The forms with several ligands are from one search alone. Its starting surface may be metastable. Other bonds changed too, so its value isn't this step's."}, {"member": "HfF₄(100)", "note": "No reliable value was found."}, {"member": "InF₃(01-12)", "note": "F* + SiCl₄ → Cl* + SiFCl₃. Si goes to a bridging F that isn't bonded to that In atom. The Si–F bond is already made at the path's start, so its saddle is only a later part's, and an earlier one may lie higher. Other bonds have also changed by the path's end. No deeper bound state was searched for in this case. The forms with several ligands are from one search alone. Its starting surface may be metastable. Its own record lists a doubt.", "r²SCAN+rVV10": 1.35, "HSE06-D3(BJ)": 1.46, "rev-vdW-DF2": 1.31, "RPBE": 2.18, "ωB97M-V": 1.35}, {"member": "LaF₃(0001)", "note": "No reliable value was found."}, {"member": "fluorinated monoclinic HfO₂(-111), with 18.3 F per nm²", "note": "F* + SiCl₄ → Cl* + SiFCl₃. Si goes to a bridging F of the same Hf atom. The Si–F bond forms before the path's start. A rough scan in DFT found no higher saddle on the way into that adduct. The path starts after a move of one of the surface's F, whose barrier is unknown. No path was converged up to one of its minima, so a higher saddle may lie there. The forms with several ligands are from one search alone. Before this step the metal atom has already moved 2.8 Å from its site. Its own record lists a doubt. It counts from the gas bound at another site.", "r²SCAN+rVV10": 1.08, "HSE06-D3(BJ)": 1.09, "rev-vdW-DF2": 1.0, "RPBE": 1.84, "ωB97M-V": 1.16}, {"member": "fluorinated monoclinic ZrO₂(-111), with 18.0 F per nm²", "note": "F* + SiCl₄ → Cl* + SiFCl₃. Si goes to a bridging F of the same Zr atom. The path's last stretch only trades one F for another, and may not be needed. No path was converged up to one of its minima, so a higher saddle may lie there. The forms with several ligands are from one search alone. Its starting surface may be metastable. Its path's highest saddle is another motion's."}, {"member": "fluorinated α-Al₂O₃(0001), with 15.3 F per nm²", "note": "F* + SiCl₄ → Cl* + SiFCl₃. Si goes to a bridging F that isn't bonded to that Al atom. The path also pulls the metal atom from its site. No path was converged up to one of its minima, so a higher saddle may lie there. The forms with several ligands are from one search alone. Its path ends far above the lowest product."}, {"member": "fluorinated β-Ga₂O₃(010), with 11.6 F per nm²", "note": "No reliable value was found."}, {"member": "α-AlF₃(01-12) at its fivefold site", "note": "F* + SiCl₄ → Cl* + SiFCl₃. Si goes to a terminal F that isn't bonded to that Al atom. The path starts after a move of one of the surface's F, whose barrier is unknown. In r²SCAN+rVV10 this path's own products lie 0.2 eV above the saddle. Other bonds have also changed by the path's end. Another bond has changed by its saddle, so its barrier may be partly another reaction's. The forms with several ligands are from one search alone. Its starting surface may be metastable. Other bonds changed too, so its value isn't this step's."}, {"member": "α-AlF₃(01-12) at its sixfold site", "note": "F* + SiCl₄ → Cl* + SiFCl₃. Si goes to a bridging F that isn't bonded to that Al atom. In r²SCAN+rVV10 this path's own products lie 0.5 eV above the saddle. Other bonds have also changed by the path's end. Once the gas had left, the ligand moved to another atom. Only a part of the step has a saddle, so this path may rise further. The forms with several ligands are from one search alone. Its starting surface may be metastable. Its own record lists a doubt.", "r²SCAN+rVV10": 1.3, "HSE06-D3(BJ)": 1.22, "rev-vdW-DF2": 1.05, "RPBE": 1.51, "ωB97M-V": 1.28}, {"member": "α-AlF₃(01-12) with one added AlF₃ unit", "note": "F* + SiCl₄ → Cl* + SiFCl₃. Si goes to a bridging F of the same Al atom. In r²SCAN+rVV10 this path's own products lie 0.5 eV above the saddle. No path was converged up to one of its minima, so a higher saddle may lie there. Other bonds have also changed by the path's end. The forms with several ligands are from one search alone. Its starting surface may be metastable. Its path ends far above the lowest product."}, {"member": "β-ZrF₄(100)", "note": "F* + SiCl₄ → Cl* + SiFCl₃. Si goes to a bridging F of the same Zr atom. No deeper bound state was searched for in this case. A rearrangement probably hides the desorption's cost, so it may be far too low. The forms with several ligands are from one search alone. Its starting surface may be metastable. Its own record lists a doubt.", "r²SCAN+rVV10": 1.56, "HSE06-D3(BJ)": 1.68, "rev-vdW-DF2": 1.54, "RPBE": 2.46, "ωB97M-V": 1.6}, {"member": "β-ZrF₄(100) with one added ZrF₄ unit", "note": "F* + SiCl₄ → Cl* + SiFCl₃. Si goes to a terminal F that isn't bonded to that Zr atom. In r²SCAN+rVV10 this path's own products lie 0.2 eV above the saddle. The forms with several ligands are from one search alone. Its path ends far above the lowest product."}], "agreement": {"margin": 0.03, "all methods but RPBE": {"on_each_member's_sign": {"agree": 4, "disagree": 0}, "on_each_pair's_order": {"agree": 6, "disagree": 0}}, "all methods": {"on_each_member's_sign": {"agree": 4, "disagree": 0}, "on_each_pair's_order": {"agree": 5, "disagree": 1}}, "HSE06-D3(BJ) against r²SCAN+rVV10": {"on_each_member's_sign": {"agree": 4, "disagree": 0}, "on_each_pair's_order": {"agree": 6, "disagree": 0}, "mean_difference": 0.04, "mean_absolute_difference_as_percent_of_the_mean_size": 6.0, "mean_absolute_difference_in_changes_between_members_as_percent_of_their_mean_size": 47.0}, "rev-vdW-DF2 against r²SCAN+rVV10": {"on_each_member's_sign": {"agree": 4, "disagree": 0}, "on_each_pair's_order": {"agree": 6, "disagree": 0}, "mean_difference": -0.0975, "mean_absolute_difference_as_percent_of_the_mean_size": 7.4, "mean_absolute_difference_in_changes_between_members_as_percent_of_their_mean_size": 49.0}, "ωB97M-V against r²SCAN+rVV10": {"on_each_member's_sign": {"agree": 4, "disagree": 0}, "on_each_pair's_order": {"agree": 6, "disagree": 0}, "mean_difference": 0.025, "mean_absolute_difference_as_percent_of_the_mean_size": 2.6, "mean_absolute_difference_in_changes_between_members_as_percent_of_their_mean_size": 22.8}, "RPBE against r²SCAN+rVV10": {"on_each_member's_sign": {"agree": 4, "disagree": 0}, "on_each_pair's_order": {"agree": 5, "disagree": 1}, "mean_difference": 0.675, "mean_absolute_difference_as_percent_of_the_mean_size": 51.0, "mean_absolute_difference_in_changes_between_members_as_percent_of_their_mean_size": 143.6}}}, {"quantity": "the saddle's energy from the gas, in eV", "methods_and_checks": ["A model of a step in thermal atomic layer etching. Materials and reagents are varied systematically, so this pair needn't be a known or workable etch. A star marks what is bound to the surface. Each gas is the one written molecule, though some would condense or form dimers, as those of Al and Ga do strongly. Plane-wave PAW DFT on slabs in the DFT code, with no zero-point terms. A learned potential proposed the structures, r²SCAN+rVV10 converged them, and any other method is a single point on those. This sort missed our check against the temperatures at which chlorosilanes begin to exchange Cl for F on fluoride powders, which tests only an order. Over 14 cases, the path's highest point over the free reagent in r²SCAN+rVV10 put 16 of 22 like pairs (73%) in the measured order, where the mark was 75% and chance gives 50%. No other reagent or sort of surface was tested. Si(CH₃)₄, which doesn't react, lay above SiCl₄ on 5 of the 5 fluorides that have both values, where the mark was 5 of 6. No single step's measured barrier was found. RPBE has no dispersion term, so can put a state that dispersion binds, as it does a large adsorbed molecule, far too high. The methods' agreement is therefore also counted without it. A search with twice the effort and another seed led DFT to a highest saddle or a product over 0.1 eV lower in 8 of 28 repeated cases (by up to 1.19 eV), and to another sort of outcome in 3. On bare oxides alone, it found a lower one in 4 of 7. "], "members": [{"member": "GaF₃(01-12) at its fivefold site", "note": "F* + SiCl₄ → Cl* + SiFCl₃. Si goes to a terminal F that isn't bonded to that Ga atom. The path starts after a move of one of the surface's F, whose barrier is unknown. Other bonds have also changed by the path's end. Another bond has changed by its saddle, so its barrier may be partly another reaction's. Once the gas had left, the ligand moved to another atom. The forms with several ligands are from one search alone. Its starting surface may be metastable. Other bonds changed too, so its value isn't this step's."}, {"member": "HfF₄(100)", "note": "F* + SiCl₄ → Cl* + SiFCl₃. Si goes to a terminal F that isn't bonded to that Hf atom. The forms with several ligands are from one search alone. Its starting surface lies 0.1 eV above its lowest form. Its starting surface may be metastable. Its own record lists a doubt.", "r²SCAN+rVV10": 0.9, "HSE06-D3(BJ)": 0.96, "rev-vdW-DF2": 1.14, "RPBE": 2.43, "ωB97M-V": 0.86}, {"member": "InF₃(01-12)", "note": "F* + SiCl₄ → Cl* + SiFCl₃. Si goes to a bridging F that isn't bonded to that In atom. The Si–F bond is already made at the path's start, so its saddle is only a later part's, and an earlier one may lie higher. Other bonds have also changed by the path's end. The forms with several ligands are from one search alone. Its starting surface may be metastable. Its own record lists a doubt.", "r²SCAN+rVV10": 0.87, "HSE06-D3(BJ)": 0.95, "rev-vdW-DF2": 0.99, "RPBE": 2.18, "ωB97M-V": 0.89}, {"member": "LaF₃(0001)", "note": "F* + SiCl₄ → Cl* + SiFCl₃. Si goes to a bridging F of the same La atom. The Si–F bond forms before the path's start. A rough scan in DFT found no higher saddle on the way into that adduct. No path was converged up to one of its minima, so a higher saddle may lie there. The forms with several ligands are from one search alone. Its own record lists a doubt.", "r²SCAN+rVV10": -0.02, "HSE06-D3(BJ)": -0.17, "rev-vdW-DF2": 0.19, "RPBE": 1.39, "ωB97M-V": -0.07}, {"member": "fluorinated monoclinic HfO₂(-111), with 18.3 F per nm²", "note": "F* + SiCl₄ → Cl* + SiFCl₃. Si goes to a bridging F of the same Hf atom. The Si–F bond forms before the path's start. A rough scan in DFT found no higher saddle on the way into that adduct. The path starts after a move of one of the surface's F, whose barrier is unknown. No path was converged up to one of its minima, so a higher saddle may lie there. The forms with several ligands are from one search alone. Before this step the metal atom has already moved 2.8 Å from its site. Its own record lists a doubt.", "r²SCAN+rVV10": 0.47, "HSE06-D3(BJ)": 0.44, "rev-vdW-DF2": 0.63, "RPBE": 1.84, "ωB97M-V": 0.45}, {"member": "fluorinated monoclinic ZrO₂(-111), with 18.0 F per nm²", "note": "F* + SiCl₄ → Cl* + SiFCl₃. Si goes to a bridging F of the same Zr atom. The path's last stretch only trades one F for another, and may not be needed. No path was converged up to one of its minima, so a higher saddle may lie there. The forms with several ligands are from one search alone. Its starting surface may be metastable. Its path's highest saddle is another motion's."}, {"member": "fluorinated α-Al₂O₃(0001), with 15.3 F per nm²", "note": "F* + SiCl₄ → Cl* + SiFCl₃. Si goes to a bridging F that isn't bonded to that Al atom. The path also pulls the metal atom from its site. No path was converged up to one of its minima, so a higher saddle may lie there. The forms with several ligands are from one search alone. Its path ends far above the lowest product."}, {"member": "fluorinated β-Ga₂O₃(010), with 11.6 F per nm²", "note": "F* + SiCl₄ → Cl* + SiFCl₃. Si goes to a bridging F of the same Ga atom. Other bonds have also changed by the path's end. It's on the prepared surface, which can rebuild to a lower form. The forms with several ligands are from one search alone. Its starting surface may be metastable. Its own record lists a doubt.", "r²SCAN+rVV10": 1.55, "HSE06-D3(BJ)": 1.52, "rev-vdW-DF2": 1.64, "RPBE": 2.86, "ωB97M-V": 1.52}, {"member": "α-AlF₃(01-12) at its fivefold site", "note": "F* + SiCl₄ → Cl* + SiFCl₃. Si goes to a terminal F that isn't bonded to that Al atom. The path starts after a move of one of the surface's F, whose barrier is unknown. In r²SCAN+rVV10 this path's own products lie 0.2 eV above the saddle. Other bonds have also changed by the path's end. Another bond has changed by its saddle, so its barrier may be partly another reaction's. The forms with several ligands are from one search alone. Its starting surface may be metastable. Other bonds changed too, so its value isn't this step's."}, {"member": "α-AlF₃(01-12) at its sixfold site", "note": "F* + SiCl₄ → Cl* + SiFCl₃. Si goes to a bridging F that isn't bonded to that Al atom. In r²SCAN+rVV10 this path's own products lie 0.5 eV above the saddle. Other bonds have also changed by the path's end. Once the gas had left, the ligand moved to another atom. The forms with several ligands are from one search alone. Its starting surface may be metastable. Only a part of the step has a saddle."}, {"member": "α-AlF₃(01-12) with one added AlF₃ unit", "note": "F* + SiCl₄ → Cl* + SiFCl₃. Si goes to a bridging F of the same Al atom. In r²SCAN+rVV10 this path's own products lie 0.5 eV above the saddle. No path was converged up to one of its minima, so a higher saddle may lie there. Other bonds have also changed by the path's end. The forms with several ligands are from one search alone. Its starting surface lies 0.1 eV above its lowest form. Its starting surface may be metastable. Its own record lists a doubt.", "r²SCAN+rVV10": 0.07, "HSE06-D3(BJ)": 0.12, "rev-vdW-DF2": 0.23, "RPBE": 1.37, "ωB97M-V": 0.05}, {"member": "β-ZrF₄(100)", "note": "F* + SiCl₄ → Cl* + SiFCl₃. Si goes to a bridging F of the same Zr atom. The forms with several ligands are from one search alone. Its starting surface may be metastable. Its own record lists a doubt.", "r²SCAN+rVV10": 1.0, "HSE06-D3(BJ)": 1.06, "rev-vdW-DF2": 1.13, "RPBE": 2.46, "ωB97M-V": 1.02}, {"member": "β-ZrF₄(100) with one added ZrF₄ unit", "note": "F* + SiCl₄ → Cl* + SiFCl₃. Si goes to a terminal F that isn't bonded to that Zr atom. In r²SCAN+rVV10 this path's own products lie 0.2 eV above the saddle. The forms with several ligands are from one search alone. Its own record lists a doubt.", "r²SCAN+rVV10": 0.18, "HSE06-D3(BJ)": 0.21, "rev-vdW-DF2": 0.44, "RPBE": 1.92, "ωB97M-V": 0.15}], "agreement": {"margin": 0.03, "all methods but RPBE": {"on_each_member's_sign": {"agree": 7, "disagree": 1}, "on_each_pair's_order": {"agree": 26, "disagree": 0, "too_close_to_tell": 2}}, "all methods": {"on_each_member's_sign": {"agree": 7, "disagree": 1}, "on_each_pair's_order": {"agree": 24, "disagree": 1, "too_close_to_tell": 3}}, "HSE06-D3(BJ) against r²SCAN+rVV10": {"on_each_member's_sign": {"agree": 7, "disagree": 0, "too_close_to_tell": 1}, "on_each_pair's_order": {"agree": 27, "disagree": 0, "too_close_to_tell": 1}, "mean_difference": 0.00875, "mean_absolute_difference_as_percent_of_the_mean_size": 9.7, "mean_absolute_difference_in_changes_between_members_as_percent_of_their_mean_size": 12.9}, "rev-vdW-DF2 against r²SCAN+rVV10": {"on_each_member's_sign": {"agree": 7, "disagree": 0, "too_close_to_tell": 1}, "on_each_pair's_order": {"agree": 26, "disagree": 0, "too_close_to_tell": 2}, "mean_difference": 0.171, "mean_absolute_difference_as_percent_of_the_mean_size": 27.1, "mean_absolute_difference_in_changes_between_members_as_percent_of_their_mean_size": 11.2}, "ωB97M-V against r²SCAN+rVV10": {"on_each_member's_sign": {"agree": 7, "disagree": 0, "too_close_to_tell": 1}, "on_each_pair's_order": {"agree": 27, "disagree": 0, "too_close_to_tell": 1}, "mean_difference": -0.0187, "mean_absolute_difference_as_percent_of_the_mean_size": 4.5, "mean_absolute_difference_in_changes_between_members_as_percent_of_their_mean_size": 4.6}, "RPBE against r²SCAN+rVV10": {"on_each_member's_sign": {"agree": 7, "disagree": 0, "too_close_to_tell": 1}, "on_each_pair's_order": {"agree": 24, "disagree": 1, "too_close_to_tell": 3}, "mean_difference": 1.43, "mean_absolute_difference_as_percent_of_the_mean_size": 225.9, "mean_absolute_difference_in_changes_between_members_as_percent_of_their_mean_size": 25.7}}}, {"quantity": "the adsorption energy, in eV", "methods_and_checks": ["A model of a step in thermal atomic layer etching. Materials and reagents are varied systematically, so this pair needn't be a known or workable etch. A star marks what is bound to the surface. Each gas is the one written molecule, though some would condense or form dimers, as those of Al and Ga do strongly. Plane-wave PAW DFT on slabs in the DFT code, with no zero-point terms. A learned potential proposed the structures, r²SCAN+rVV10 converged them, and any other method is a single point on those. This sort missed our check against the temperatures at which chlorosilanes begin to exchange Cl for F on fluoride powders, which tests only an order. Over 14 cases, the path's highest point over the free reagent in r²SCAN+rVV10 put 16 of 22 like pairs (73%) in the measured order, where the mark was 75% and chance gives 50%. No other reagent or sort of surface was tested. Si(CH₃)₄, which doesn't react, lay above SiCl₄ on 5 of the 5 fluorides that have both values, where the mark was 5 of 6. No single step's measured barrier was found. RPBE has no dispersion term, so can put a state that dispersion binds, as it does a large adsorbed molecule, far too high. The methods' agreement is therefore also counted without it. A search with twice the effort and another seed led DFT to a highest saddle or a product over 0.1 eV lower in 8 of 28 repeated cases (by up to 1.19 eV), and to another sort of outcome in 3. On bare oxides alone, it found a lower one in 4 of 7. "], "members": [{"member": "GaF₃(01-12) at its fivefold site", "note": "F* + SiCl₄ → Cl* + SiFCl₃. Once the gas had left, the ligand moved to another atom. The forms with several ligands are from one search alone. Its starting surface may be metastable. Its own record lists a doubt.", "r²SCAN+rVV10": -0.75, "HSE06-D3(BJ)": -0.65, "rev-vdW-DF2": -0.55, "RPBE": 0.44, "ωB97M-V": -0.72}, {"member": "HfF₄(100)", "note": "F* + SiCl₄ → Cl* + SiFCl₃. The forms with several ligands are from one search alone. Its starting surface lies 0.1 eV above its lowest form. Its starting surface may be metastable. Its own record lists a doubt. In the adsorbed complex one of the surface's F atoms has also moved 1.7 Å, and bonded to the reacting atom. ", "r²SCAN+rVV10": -0.63, "HSE06-D3(BJ)": -0.56, "rev-vdW-DF2": -0.33, "RPBE": 0.85, "ωB97M-V": -0.72}, {"member": "InF₃(01-12)", "note": "F* + SiCl₄ → Cl* + SiFCl₃. The gas is bound as an adduct, by its Si to the surface's F. The forms with several ligands are from one search alone. Its starting surface may be metastable. Its own record lists a doubt.", "r²SCAN+rVV10": -0.48, "HSE06-D3(BJ)": -0.51, "rev-vdW-DF2": -0.32, "RPBE": 0.65, "ωB97M-V": -0.46}, {"member": "LaF₃(0001)", "note": "F* + SiCl₄ → Cl* + SiFCl₃. The forms with several ligands are from one search alone. Its own record lists a doubt.", "r²SCAN+rVV10": -0.65, "HSE06-D3(BJ)": -0.76, "rev-vdW-DF2": -0.51, "RPBE": 0.4, "ωB97M-V": -0.68}, {"member": "fluorinated monoclinic HfO₂(-111), with 18.3 F per nm²", "note": "F* + SiCl₄ → Cl* + SiFCl₃. The forms with several ligands are from one search alone. Before this step the metal atom has already moved 2.8 Å from its site. Its own record lists a doubt.", "r²SCAN+rVV10": -0.61, "HSE06-D3(BJ)": -0.65, "rev-vdW-DF2": -0.37, "RPBE": 0.82, "ωB97M-V": -0.71}, {"member": "fluorinated monoclinic ZrO₂(-111), with 18.0 F per nm²", "note": "F* + SiCl₄ → Cl* + SiFCl₃. The forms with several ligands are from one search alone. Its starting surface may be metastable. Its own record lists a doubt.", "r²SCAN+rVV10": -0.48, "HSE06-D3(BJ)": -0.63, "rev-vdW-DF2": -0.39, "RPBE": 0.35, "ωB97M-V": -0.54}, {"member": "fluorinated α-Al₂O₃(0001), with 15.3 F per nm²", "note": "F* + SiCl₄ → Cl* + SiFCl₃. The forms with several ligands are from one search alone. Its own record lists a doubt.", "r²SCAN+rVV10": -0.35, "HSE06-D3(BJ)": -0.48, "rev-vdW-DF2": -0.31, "RPBE": 0.2, "ωB97M-V": -0.38}, {"member": "fluorinated β-Ga₂O₃(010), with 11.6 F per nm²", "note": "No reliable value was found."}, {"member": "α-AlF₃(01-12) at its fivefold site", "note": "F* + SiCl₄ → Cl* + SiFCl₃. The forms with several ligands are from one search alone. Its starting surface may be metastable. Its own record lists a doubt.", "r²SCAN+rVV10": -0.7, "HSE06-D3(BJ)": -0.66, "rev-vdW-DF2": -0.53, "RPBE": 0.37, "ωB97M-V": -0.69}, {"member": "α-AlF₃(01-12) at its sixfold site", "note": "F* + SiCl₄ → Cl* + SiFCl₃. Once the gas had left, the ligand moved to another atom. The forms with several ligands are from one search alone. Its starting surface may be metastable. Its own record lists a doubt.", "r²SCAN+rVV10": -0.67, "HSE06-D3(BJ)": -0.65, "rev-vdW-DF2": -0.5, "RPBE": 0.41, "ωB97M-V": -0.67}, {"member": "α-AlF₃(01-12) with one added AlF₃ unit", "note": "F* + SiCl₄ → Cl* + SiFCl₃. The forms with several ligands are from one search alone. Its starting surface lies 0.1 eV above its lowest form. Its starting surface may be metastable. Its own record lists a doubt.", "r²SCAN+rVV10": -0.69, "HSE06-D3(BJ)": -0.67, "rev-vdW-DF2": -0.52, "RPBE": 0.52, "ωB97M-V": -0.7}, {"member": "β-ZrF₄(100)", "note": "F* + SiCl₄ → Cl* + SiFCl₃. The forms with several ligands are from one search alone. Its starting surface may be metastable. Its own record lists a doubt.", "r²SCAN+rVV10": -0.56, "HSE06-D3(BJ)": -0.62, "rev-vdW-DF2": -0.41, "RPBE": 0.51, "ωB97M-V": -0.58}, {"member": "β-ZrF₄(100) with one added ZrF₄ unit", "note": "F* + SiCl₄ → Cl* + SiFCl₃. The forms with several ligands are from one search alone. Its own record lists a doubt.", "r²SCAN+rVV10": -0.6, "HSE06-D3(BJ)": -0.59, "rev-vdW-DF2": -0.39, "RPBE": 0.77, "ωB97M-V": -0.64}], "agreement": {"margin": 0.03, "all methods but RPBE": {"on_each_member's_sign": {"agree": 12, "disagree": 0}, "on_each_pair's_order": {"agree": 26, "disagree": 11, "too_close_to_tell": 29}}, "all methods": {"on_each_member's_sign": {"agree": 0, "disagree": 12}, "on_each_pair's_order": {"agree": 12, "disagree": 34, "too_close_to_tell": 20}}, "HSE06-D3(BJ) against r²SCAN+rVV10": {"on_each_member's_sign": {"agree": 12, "disagree": 0}, "on_each_pair's_order": {"agree": 34, "disagree": 6, "too_close_to_tell": 26}, "mean_difference": -0.0217, "mean_absolute_difference_as_percent_of_the_mean_size": 10.9, "mean_absolute_difference_in_changes_between_members_as_percent_of_their_mean_size": 72.6}, "rev-vdW-DF2 against r²SCAN+rVV10": {"on_each_member's_sign": {"agree": 12, "disagree": 0}, "on_each_pair's_order": {"agree": 43, "disagree": 3, "too_close_to_tell": 20}, "mean_difference": 0.17, "mean_absolute_difference_as_percent_of_the_mean_size": 28.5, "mean_absolute_difference_in_changes_between_members_as_percent_of_their_mean_size": 58.1}, "ωB97M-V against r²SCAN+rVV10": {"on_each_member's_sign": {"agree": 12, "disagree": 0}, "on_each_pair's_order": {"agree": 43, "disagree": 2, "too_close_to_tell": 21}, "mean_difference": -0.0267, "mean_absolute_difference_as_percent_of_the_mean_size": 6.1, "mean_absolute_difference_in_changes_between_members_as_percent_of_their_mean_size": 37.1}, "RPBE against r²SCAN+rVV10": {"on_each_member's_sign": {"agree": 0, "disagree": 12}, "on_each_pair's_order": {"agree": 25, "disagree": 28, "too_close_to_tell": 13}, "mean_difference": 1.12, "mean_absolute_difference_as_percent_of_the_mean_size": 187.7, "mean_absolute_difference_in_changes_between_members_as_percent_of_their_mean_size": 221.5}}}, {"quantity": "the reaction energy, in eV", "methods_and_checks": ["A model of a step in thermal atomic layer etching. Materials and reagents are varied systematically, so this pair needn't be a known or workable etch. A star marks what is bound to the surface. Each gas is the one written molecule, though some would condense or form dimers, as those of Al and Ga do strongly. Plane-wave PAW DFT on slabs in the DFT code, with no zero-point terms. A learned potential proposed the structures, r²SCAN+rVV10 converged them, and any other method is a single point on those. This sort missed our check against the temperatures at which chlorosilanes begin to exchange Cl for F on fluoride powders, which tests only an order. Over 14 cases, the path's highest point over the free reagent in r²SCAN+rVV10 put 16 of 22 like pairs (73%) in the measured order, where the mark was 75% and chance gives 50%. No other reagent or sort of surface was tested. Si(CH₃)₄, which doesn't react, lay above SiCl₄ on 5 of the 5 fluorides that have both values, where the mark was 5 of 6. No single step's measured barrier was found. RPBE has no dispersion term, so can put a state that dispersion binds, as it does a large adsorbed molecule, far too high. The methods' agreement is therefore also counted without it. A search with twice the effort and another seed led DFT to a highest saddle or a product over 0.1 eV lower in 8 of 28 repeated cases (by up to 1.19 eV), and to another sort of outcome in 3. On bare oxides alone, it found a lower one in 4 of 7. "], "members": [{"member": "GaF₃(01-12) at its fivefold site", "note": "F* + SiCl₄ → Cl* + SiFCl₃. Once the gas had left, the ligand moved to another atom. The forms with several ligands are from one search alone. Its starting surface may be metastable. Other bonds changed too, so its value isn't this step's."}, {"member": "HfF₄(100)", "note": "F* + SiCl₄ → Cl* + SiFCl₃. Its starting surface may be metastable. The surfaces before and after are each in the lowest form that was found with the ligand on that atom, and not the path's own. Its own record lists a doubt.", "r²SCAN+rVV10": 0.06, "rev-vdW-DF2": 0.11, "RPBE": 0.34, "HSE06-D3(BJ)": 0.06, "ωB97M-V": 0.06}, {"member": "InF₃(01-12)", "note": "F* + SiCl₄ → Cl* + SiFCl₃. The forms with several ligands are from one search alone. Its starting surface may be metastable. The surface after is in the lowest form that was found with the ligand on that atom, and not the path's own. In that form, 1 Cl lies under the surface, and no way there was calculated. So that state's energy isn't that of binding on top. Its own record lists a doubt. ", "r²SCAN+rVV10": -0.44, "rev-vdW-DF2": -0.43, "RPBE": -0.2, "HSE06-D3(BJ)": -0.47, "ωB97M-V": -0.48}, {"member": "LaF₃(0001)", "note": "F* + SiCl₄ → Cl* + SiFCl₃. The forms with several ligands are from one search alone. The surface after is in the lowest form that was found with the ligand on that atom, and not the path's own. Its own record lists a doubt.", "r²SCAN+rVV10": -0.66, "rev-vdW-DF2": -0.55, "RPBE": -0.36, "HSE06-D3(BJ)": -0.7, "ωB97M-V": -0.7}, {"member": "fluorinated monoclinic HfO₂(-111), with 18.3 F per nm²", "note": "F* + SiCl₄ → Cl* + SiFCl₃. The forms with several ligands are from one search alone. Before this step the metal atom has already moved 2.8 Å from its site. The surface after is in the lowest form that was found with the ligand on that atom, and not the path's own. Its own record lists a doubt.", "r²SCAN+rVV10": -0.36, "rev-vdW-DF2": -0.31, "RPBE": -0.15, "HSE06-D3(BJ)": -0.39, "ωB97M-V": -0.36}, {"member": "fluorinated monoclinic ZrO₂(-111), with 18.0 F per nm²", "note": "No reliable value was found."}, {"member": "fluorinated α-Al₂O₃(0001), with 15.3 F per nm²", "note": "F* + SiCl₄ → Cl* + SiFCl₃. The forms with several ligands are from one search alone. The surface after is in the lowest form that was found with the ligand on that atom, and not the path's own. r²SCAN+rVV10 chose that product, and in RPBE the path's own is lower. Its own record lists a doubt.", "r²SCAN+rVV10": 0.89, "rev-vdW-DF2": 0.87, "RPBE": 1.13, "HSE06-D3(BJ)": 0.76, "ωB97M-V": 0.81}, {"member": "fluorinated β-Ga₂O₃(010), with 11.6 F per nm²", "note": "F* + SiCl₄ → Cl* + SiFCl₃. It's on the prepared surface, which can rebuild to a lower form. The forms with several ligands are from one search alone. Its starting surface may be metastable. Other bonds changed too, so its value isn't this step's."}, {"member": "α-AlF₃(01-12) at its fivefold site", "note": "F* + SiCl₄ → Cl* + SiFCl₃. The forms with several ligands are from one search alone. Its starting surface may be metastable. Other bonds changed too, so its value isn't this step's."}, {"member": "α-AlF₃(01-12) at its sixfold site", "note": "F* + SiCl₄ → Cl* + SiFCl₃. Once the gas had left, the ligand moved to another atom. A first search with the ligand held on the reacting atom put it 0.3 eV higher in r²SCAN+rVV10. The forms with several ligands are from one search alone. Its starting surface may be metastable. Its own record lists a doubt. ", "r²SCAN+rVV10": 0.49, "HSE06-D3(BJ)": 0.49, "rev-vdW-DF2": 0.54, "RPBE": 0.7, "ωB97M-V": 0.46}, {"member": "α-AlF₃(01-12) with one added AlF₃ unit", "note": "F* + SiCl₄ → Cl* + SiFCl₃. Its starting surface may be metastable. The surfaces before and after are each in the lowest form that was found with the ligand on that atom, and not the path's own. In that form the metal atom has moved by 4.8 Å, and the value includes that. Its own record lists a doubt.", "r²SCAN+rVV10": -0.02, "rev-vdW-DF2": 0.0, "RPBE": 0.08, "HSE06-D3(BJ)": -0.07, "ωB97M-V": -0.04}, {"member": "β-ZrF₄(100)", "note": "F* + SiCl₄ → Cl* + SiFCl₃. The forms with several ligands are from one search alone. Its starting surface may be metastable. Other bonds changed too, so its value isn't this step's."}, {"member": "β-ZrF₄(100) with one added ZrF₄ unit", "note": "F* + SiCl₄ → Cl* + SiFCl₃. The forms with several ligands are from one search alone. The surface after is in the lowest form that was found with the ligand on that atom, and not the path's own. Its own record lists a doubt.", "r²SCAN+rVV10": -0.25, "rev-vdW-DF2": -0.23, "RPBE": -0.15, "HSE06-D3(BJ)": -0.3, "ωB97M-V": -0.23}], "agreement": {"margin": 0.03, "all methods but RPBE": {"on_each_member's_sign": {"agree": 7, "disagree": 0, "too_close_to_tell": 1}, "on_each_pair's_order": {"agree": 28, "disagree": 0}}, "all methods": {"on_each_member's_sign": {"agree": 7, "disagree": 1}, "on_each_pair's_order": {"agree": 27, "disagree": 0, "too_close_to_tell": 1}}, "rev-vdW-DF2 against r²SCAN+rVV10": {"on_each_member's_sign": {"agree": 7, "disagree": 0, "too_close_to_tell": 1}, "on_each_pair's_order": {"agree": 28, "disagree": 0}, "mean_difference": 0.0362, "mean_absolute_difference_as_percent_of_the_mean_size": 10.4, "mean_absolute_difference_in_changes_between_members_as_percent_of_their_mean_size": 7.2}, "HSE06-D3(BJ) against r²SCAN+rVV10": {"on_each_member's_sign": {"agree": 7, "disagree": 0, "too_close_to_tell": 1}, "on_each_pair's_order": {"agree": 28, "disagree": 0}, "mean_difference": -0.0412, "mean_absolute_difference_as_percent_of_the_mean_size": 10.4, "mean_absolute_difference_in_changes_between_members_as_percent_of_their_mean_size": 7.2}, "ωB97M-V against r²SCAN+rVV10": {"on_each_member's_sign": {"agree": 7, "disagree": 0, "too_close_to_tell": 1}, "on_each_pair's_order": {"agree": 28, "disagree": 0}, "mean_difference": -0.0237, "mean_absolute_difference_as_percent_of_the_mean_size": 7.3, "mean_absolute_difference_in_changes_between_members_as_percent_of_their_mean_size": 6.1}, "RPBE against r²SCAN+rVV10": {"on_each_member's_sign": {"agree": 7, "disagree": 0, "too_close_to_tell": 1}, "on_each_pair's_order": {"agree": 27, "disagree": 0, "too_close_to_tell": 1}, "mean_difference": 0.21, "mean_absolute_difference_as_percent_of_the_mean_size": 53.0, "mean_absolute_difference_in_changes_between_members_as_percent_of_their_mean_size": 14.2}}}]}